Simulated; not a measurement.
{"film": "amorphous In–Ga–Zn oxide (In:Ga:Zn = 3:2:1)", "defect": "one added H", "method": "Plane-wave PAW DFT in VASP 6.6.1, with the potentials In_d, Ga_d_GW, Zn, O and H, at 450 eV, in a periodic amorphous cell of about 72 metal atoms, made self-consistent at the one k-point (¼, ¼, ¼). Each run begins with a rough one in PBEsol, which in a charged cell gives a BRMIX warning, as it starts from neutral atoms. Every run is a single point at a structure that r²SCAN relaxed in our DFT code, in a cell that a learned potential had quenched. A defect's structure is a minimum from a search about one site. It needn't be the lowest there, nor its charge the stable one. The cell has one defect for about 100 O, and a uniform background cancels any charge. Its O are matched to the perfect film's by the least movement, which also names any vacant site, and a distance from the defect is from the nearest of that site and its H. r²SCAN and LAK are meta-GGAs, and HSE06 is a screened hybrid. A quadrupole coupling, as NMR sees it, is C_Q = eQV_zz/h, where V_zz is the largest principal value in size of the electric field gradient at the nucleus, with the atoms at rest and no spin. η is that tensor's asymmetry, from 0 to 1, and near 1 the sign of C_Q means little. Q is 2.85783 for ²H, −25.58 for ¹⁷O, 772 for ¹¹⁵In, 107 for ⁷¹Ga and 122 for ⁶⁷Zn, in mb (Pyykkö, Mol. Phys. 116, 1328, 2018), the last good to 8%. The cores are frozen, so their polarisation is left out. The atoms described are any H, any hydroxyl's O, the nearest metal to any H on metal and, where electrons are trapped, the nearby metal or pair of metals whose spheres gain most s electrons in r²SCAN. Beside an H, those must also match the metals that hold the electrons in our DFT code. If that leaves no O or no metal, the most changed one is added, which is that within 4 Å whose 1s level the defect moves most, up or down. In, Ga and Zn count as bonded to O within 2.65, 2.35 and 2.5 Å, and to H within 2.45, 2.2 and 2.25, and H to O within 1.3.", "film's_making": "The film is modelled by 8 cubic, periodic and stoichiometric cells of 174 atoms, with no surface and no hydrogen of their own. A learned potential cooled each from a melt, at 10 K/ps from 1,900 to 700 K, at no pressure. r²SCAN relaxed the cells to zero pressure, though a cube keeps a shear stress of about 1 GPa, and aged them: it put a vacancy (neutral, and +2) or a proton at each O, or a hydride beside each metal atom, relaxed, undid that and relaxed again, and kept any form that was over 0.04 eV lower with no O–O or metal–metal bond. A wider search can still find lower ones. A sputtered or ALD film isn't made so, and its structure may differ.", "known_errors": "Against PySCF's r²SCAN with all electrons in 11 small molecules, the gradients at In, Ga and Zn were on average 10 to 12% too small with the usual potentials, and 2 to 4% with semicore ones, which free the next s and p shells. With either they were about 4% too small at O, and 3% too large at H. In four cells of amorphous InGaZnO₄, semicore potentials raised In's by 10%, Ga's by 9% and Zn's by 4%. No value here is corrected for that. In five defects' cells with the usual potentials, a cutoff of 600 eV or four k-points moved an element's in r²SCAN by under 1% on average. No larger cell was tried, and no second code has repeated a film.", "lab_check": "Against seven measured couplings of Zn, Ga and O in crystalline oxides and hydroxides, r²SCAN's median miss was 20%, which misses our bar of 15%, LAK's 20% and HSE06's 18%. r²SCAN's were 20 to 26% too small at three Ga, 43% at the one Zn, and up to 17% too large at three O. With semicore potentials, which we tried afterwards, its median miss was 18%. We found none at In or H, or in a film.", "series": "Quadrupole couplings: added H atoms in amorphous In–Ga–Zn oxide (In:Ga:Zn = 3:2:1)", "cell": {"name": "cell 2, site 109", "atoms_with_no_defect": "In36 Ga24 Zn12 O102", "side_Å": 13.08, "film's_density_g/cm³": 6.15}, "charge": "−1", "hydrogen_is": "H on metal", "atoms_within_4_Å_of_the_defect_or_described_below,_by_their_numbers_in_this_cell,_xyz_in_Å": "H 174: 0.00 0.00 0.00; In 26: 0.77 -0.78 -1.51; In 20: -0.64 -1.40 1.27; O 150: -0.57 0.46 2.36; O 92: 2.51 -0.02 -0.07; O 114: -0.36 -2.47 -0.58; O 109: -0.91 0.27 -2.47; Ga 53: 2.10 1.76 -0.26; O 126: 0.77 2.49 -1.24; Ga 43: -1.37 1.94 1.78; O 145: -2.16 2.11 0.10; O 161: 1.20 -1.47 2.59; O 94: -2.75 -1.64 1.08; O 127: 1.73 0.62 -2.96; In 13: -2.68 1.31 -1.81; Zn 64: -0.80 3.47 -0.62; Ga 37: 0.15 1.81 -3.13; In 16: 3.24 -1.18 1.66; O 133: 1.50 -2.57 -2.48; In 7: 1.12 0.25 3.79", "about_this_form": ["This form is a minimum in r²SCAN, but not in HSE06. Relaxing it in HSE06 in our DFT code led to another structure, with a move of 0.6 Å. All values here, HSE06's included, are at r²SCAN's structure.", "This form came from a search for H on metal, which usually isn't the lowest at this charge: in r²SCAN a hydroxyl beside a metal–metal bond is often lower."], "nuclei": [{"nucleus": "²H of atom 174", "is": "an H on metal", "neighbours_(and_how_many_O_each_metal_has)": "In at 1.87 Å (5 O), In at 2.00 Å (5 O); nearest O at 2.47 and 2.51 Å", "C_Q_MHz": {"r²SCAN": 0.037, "LAK": 0.039, "HSE06": 0.038}, "η": {"r²SCAN": 0.75, "LAK": 0.74, "HSE06": 0.75}}, {"nucleus": "¹⁷O of atom 126", "is": "the most changed O within 4 Å", "neighbours_(and_how_many_O_each_metal_has)": "Ga at 1.80 Å (4 O), Zn at 1.95 Å (5 O), Ga at 2.10 Å (6 O)", "from_the_defect_Å": 2.88, "in_the_perfect_film": "Ga at 1.79 Å (4 O), Zn at 1.93 Å (5 O), Ga at 2.06 Å (6 O)", "moved_from_there_Å": 0.24, "in_the_perfect_film_in_r²SCAN": {"C_Q_MHz": 4.02, "η": 0.89}, "C_Q_MHz": {"r²SCAN": -3.62, "LAK": -3.45, "HSE06": -3.75}, "η": {"r²SCAN": 0.71, "LAK": 0.69, "HSE06": 0.71}}, {"nucleus": "¹¹⁵In of atom 26", "is": "the nearest metal to an H on metal", "neighbours": "O at 2.16, 2.21, 2.23, 2.24 and 2.37 Å; H at 1.87 Å; nearest metal Ga at 3.12 Å", "from_the_defect_Å": 1.87, "in_the_perfect_film": "O at 2.10, 2.16, 2.17, 2.18 and 2.19 Å; nearest metal Ga at 3.11 Å", "moved_from_there_Å": 0.1, "in_the_perfect_film_in_r²SCAN": {"C_Q_MHz": -178, "η": 0.65}, "C_Q_MHz": {"r²SCAN": 204, "LAK": 203, "HSE06": 215}, "η": {"r²SCAN": 0.86, "LAK": 0.88, "HSE06": 0.84}}], "other_atoms_within_4_Å": {"columns": "the atom (and its neighbours), its distance from the defect in Å, C_Q in MHz in the perfect film in r²SCAN, the same here in r²SCAN, LAK and HSE06, and η here in r²SCAN", "rows": ["In 20 (5 O and 1 H, was 5 O) 2.00 -178 -151 -148 -159 0.13", "O 150 (In2Ga) 2.47 4.82 5.23 4.90 5.46 0.58", "O 92 (In3Ga, was In2Ga) 2.51 4.59 -2.90 -2.77 -3.01 0.79", "O 114 (In2Zn2, was In2Zn) 2.56 5.32 2.39 -2.21 2.53 0.88", "O 109 (In3Ga) 2.65 -2.36 -1.91 -1.78 -2.04 0.67", "Ga 53 (4 O) 2.75 23.5 21.5 21.8 22.7 0.82", "Ga 43 (4 O) 2.96 -24.9 -24.6 -24.7 -25.8 0.61", "O 145 (In2GaZn) 3.03 -3.73 -3.95 -3.69 -4.16 0.25", "O 161 (In4) 3.21 2.67 3.03 2.91 3.14 0.34", "O 94 (InGaZn) 3.38 -5.20 -5.12 -4.78 -5.37 0.90", "O 127 (In2GaZn) 3.49 3.99 3.64 3.39 3.82 0.11", "In 13 (6 O) 3.49 141 136 133 144 0.49", "Zn 64 (5 O) 3.62 24.8 24.5 24.8 24.6 0.53", "Ga 37 (6 O) 3.62 7.0 8.2 8.2 8.4 0.67", "In 16 (6 O) 3.82 178 -168 -167 -177 0.61", "O 133 (In3Zn) 3.87 3.97 4.12 3.94 4.29 0.32", "In 7 (6 O) 3.96 251 218 215 230 0.82"]}, "run_times": ["r²SCAN ground state, with core levels and field gradients, in VASP, 2 runs (174 to 175 atoms): 671 to 746 s each on 16 vCPUs (Intel Xeon).", "LAK ground state, with core levels and field gradients, in VASP (175 atoms): 917 s on 16 vCPUs (Intel Xeon).", "HSE06 ground state, with core levels and field gradients, in VASP (175 atoms): 3,211 s on 16 vCPUs (Intel Xeon)."]}